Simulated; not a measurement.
{"formula": "K2TiF6", "space_group": "P-3m1", "property": "electric field gradients and quadrupole couplings", "method": {"name": "r²SCAN", "program": "dft", "known_error": "In our tests on 74 crystals, 83 quadrupole couplings of various elements lay typically 10% from the measured ones, and within 25% four times in five, though small ones can be far off."}, "notes": ["The gradients are for atoms at rest. Vzz is the tensor's principal value of largest size. A coupling is the size of eQVzz/h, for the isotope's tabulated quadrupole moment Q (Stone, IAEA, INDC(NDS)-0833, 2021).", "The remaining notes are on the crystal's structure and ground state.", "The gap of a halide in r²SCAN is typically 25 to 35% too narrow, by our tests."], "caution": "The crystal's structure or ground state is in some doubt; see the notes after the results.", "structure": {"cell": {"a": 5.7, "c": 4.603}, "sites": [["K", "2d", "1/3", "2/3", 0.2998], ["Ti", "1a", 0, 0, 0], ["F", "6i", 0.1576, 0.8424, 0.7735]], "relaxed_in": "r²SCAN", "starting_structure": "a measured one from the Crystallography Open Database"}, "values": {"sites": {"K": {"Vzz_1e21_V_per_m2": -0.153, "asymmetry": 0.0, "isotope": "39K", "quadrupole_coupling_size_MHz": 0.222, "highest_NQR_line_MHz": 0.111}, "Ti": {"Vzz_1e21_V_per_m2": 1.3, "asymmetry": 0.0, "Vzz_axis": "along c", "isotope": "49Ti", "quadrupole_coupling_size_MHz": 7.79, "highest_NQR_line_MHz": 1.67}, "F": {"Vzz_1e21_V_per_m2": 4.34, "asymmetry": 0.24}}}, "ground_state": {"method": "r²SCAN", "program": "dft", "energy_above_hull_meV_per_atom": 0, "magnetic_order": "none"}, "notes_on_the_results": {"notes": ["The remaining notes are on the crystal's structure and ground state.", "Learned potentials relaxed some other structures of this formula and put them higher, and DFT didn't calculate them, so one may still be lower."]}, "run_times": {"this_property": ["r²SCAN single point with electric field gradients (9 atoms, 384 k-points): 7 s on 4 vCPUs (AMD EPYC)."]}}